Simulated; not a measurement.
{"formula": "TeO2", "space_group": "Pbca", "property": "relaxed structure and formation energy", "method": {"name": "r²SCAN+rVV10", "program": "our DFT code", "known_error": "On crystals of molecules or chains in our tests, it missed measured formation enthalpies by 0.07 eV per atom and volumes by 3% on average. Its competing phases and elements may have used any of our builds. Put on one zero, their energies agreed within 0.13 meV per atom in nine of ten, but about one magnetic run in fifty ended in another state."}, "notes": ["A learned potential took the relaxation's first steps, and DFT finished it. No distortion of lower symmetry was looked for, except any that an order of spins or orbitals brings, so the crystal may be unstable against one.", "The values with spin–orbit coupling rest on a further run, with no atom moved. All the others leave it out. In our tests on six compounds, our DFT code and VASP differed by 0.01 eV per atom on average in the coupling's effect on the formation energy.", "The hull is built from a list of measured and predicted phases of these elements, in the same method. Most of those were relaxed by a learned potential and then loosely by DFT, which in a few left the potential's cell as it was.", "A label such as O1 counts that element's sites, in the structure's order.", "A crystal with this formula and space group has been made, but this one began from another, predicted structure, and needn't have the same arrangement of atoms.", "The formation energy is relative to trigonal Te and O₂ molecules.", "The gap in r²SCAN+rVV10 is typically 20 to 30% too narrow, by our tests."], "structure": {"cell": {"a": 5.21, "b": 13.784, "c": 5.105}, "sites": [["Te", "8c", 0.1869, 0.1276, 0.0755], ["O", "8c", 0.0171, 0.2076, 0.3325], ["O", "8c", 0.1375, 0.5476, 0.3272]], "relaxed_in": "r²SCAN+rVV10", "before_relaxation": {"source": "a calculated one from the Alexandria database", "space_group": "Pbca", "cell": {"a": 5.338, "b": 13.457, "c": 5.746}, "sites": [["Te", "8c", 0.1879, 0.1287, 0.0985], ["O", "8c", 0.0147, 0.2137, 0.322], ["O", "8c", 0.1352, 0.5453, 0.3233]]}}, "values": {"formation_energy_eV_per_atom": -1.111, "energy_above_hull_meV_per_atom": 9, "cohesive_energy_eV_per_atom": 3.85, "band_gap_eV": 3.05, "gap_is_direct": true, "least_direct_gap_eV": 3.05, "density_g_per_cm3": 5.78, "volume_Å3_per_atom": 15.28, "magnetic_order": "none", "formation_energy_with_spin_orbit_eV_per_atom": -1.093, "band_gap_with_spin_orbit_eV": 3.0, "least_direct_gap_with_spin_orbit_eV": 3.0, "dimensions_of_bonding": 1, "is_polar": false, "nearest_neighbours_Å": {"Te–O": 1.92}, "neighbours": {"Te": "4 O at 1.92 to 2.10 Å", "O1": "2 Te at 1.93 and 2.10 Å (103° apart)", "O2": "2 Te at 1.92 and 2.08 Å (104° apart)"}, "lowest_mixture_of_other_formulas": [{"formula": "Te4O9", "space_group": "R-3", "share_of_atoms": 0.963, "formation_energy_eV_per_atom": -1.097, "structure_is_from": "the Materials Project"}, {"formula": "Te", "share_of_atoms": 0.037}], "energy_above_that_mixture_meV_per_atom": -55}, "measured": ["Measured on TeO2 (P41212): cohesive energy 3.57 eV per atom (heats of formation).", "Measured: density 5.9 g/cm³ (orthorhombic, 298 K).", "Measured: density 5.749 g/cm³ (tellurite, from unit cell).", "Measured: formation enthalpy -77.1 kcal/mol, or -1.11 eV/atom (tellurite).", "Measured: formation enthalpy -77.1 kcal/mol (tellurite).", "Measured: formation enthalpy -323 kJ/mol (orthorhombic).", "Measured: optical gap 3.7 eV (optical absorption).", "Measured: volume 15.36 Å³/atom (diffraction)."], "notes_on_the_results": {"notes": ["Through its 4 O, Te shares edges with 2 Te.", "The strongest bonds, judged by their lengths, form chains, and the shortest contact between those is O–O at 2.62 Å.", "The crystal lies 9 meV per atom above another structure of this formula, a measured one (COD 1530871) in space group P4_32_12, whose strongest bonds, judged by their lengths, form a three-dimensional network. That structure has a formation energy of −1.121 eV per atom and 14.6 Å³ per atom, and is listed with 12 atoms in its primitive cell. On its own mesh of k-points, that structure's gap is 3.5 eV in r²SCAN+rVV10.", "No moments survive from a start with parallel spins.", "The band gap is direct, at Γ."]}, "run_times": {"relaxation_and_ground_state": ["The learned potential PET-MAD, first guess at the structure, which DFT may not use (24 atoms): 18 s on 4 vCPUs (AMD EPYC).", "Our DFT code, r²SCAN+rVV10 single point (24 atoms, 36 k-points, spin-polarised): 10 s on 16 vCPUs (AMD EPYC).", "Our DFT code, r²SCAN+rVV10 single point (24 atoms, 18 k-points): 10 s on 4 vCPUs (AMD EPYC).", "Our DFT code, r²SCAN+rVV10 relaxation, 2 runs (24 atoms): 10 s (100 k-points, 2 steps) and 13 s (36 k-points, 8 steps) on 16 vCPUs (AMD EPYC).", "Our DFT code, r²SCAN+rVV10 single point with band energies (24 atoms, 32 k-points, bands at 38 k-points): 7 s on 16 vCPUs (AMD EPYC).", "Our DFT code, r²SCAN+rVV10 single point with band energies (24 atoms, 32 k-points, bands at 4 k-points): 14 s on 4 vCPUs (AMD EPYC).", "Our DFT code, r²SCAN+rVV10+SOC single point with band energies (24 atoms, 18 k-points, bands at 10 k-points): 14 s on 16 vCPUs (AMD EPYC).", "Together these used 17 vCPU-minutes."]}}